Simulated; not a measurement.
{"formula": "C22H32NiO4P2S4", "space_group": "P-1", "property": "Bader charges", "method": {"name": "r²SCAN+rVV10, with Bader's analysis of the density", "program": "our DFT code", "known_error": "In our tests on over 100 crystals, our DFT code's and VASP's mean charges of an element differed by 0.01 e in the median, and by about 0.3 e at most, in perchlorates, where our DFT code's match a calculation with all the electrons."}, "notes": ["Sites are numbered by element in the order of the structure's list, and are given only where an element's atoms differ by 0.05 e or more.", "A Bader charge is not an oxidation state: in a salt it's usually smaller, and in an alloy it also counts how the atoms share the space.", "Our own script averages the atoms' charges, and gives any maximum of the density on a bond between two like atoms of a non-metal or metalloid to those atoms."], "caution": "The crystal's structure or ground state is in some doubt; see the notes after the results.", "structure": {"cell": {"a": 7.776, "b": 8.308, "c": 11.043, "alpha": 111.63, "beta": 100.78, "gamma": 92.73}, "sites": [["Ni", "1a", 0, 0, 0], ["H", "2i", 0.1034, 0.4675, 0.8375], ["H", "2i", 0.0872, 0.4346, 0.3174], ["H", "2i", 0.1191, 0.0644, 0.3997], ["H", "2i", 0.1515, 0.4396, 0.5231], ["H", "2i", 0.2284, 0.71, 0.0371], ["H", "2i", 0.3146, 0.9654, 0.5561], ["H", "2i", 0.3364, 0.3876, 0.4489], ["H", "2i", 0.3505, 0.5649, 0.749], ["H", "2i", 0.3077, 0.0355, 0.1571], ["H", "2i", 0.3465, 0.6677, 0.1726], ["H", "2i", 0.3794, 0.3449, 0.6643], ["H", "2i", 0.4162, 0.9994, 0.2988], ["H", "2i", 0.3963, 0.5714, 1.0128], ["H", "2i", 0.469, 0.8744, 0.7675], ["H", "2i", 0.4881, 0.1399, 0.975], ["H", "2i", 0.4629, 0.4847, 0.3215], ["C", "2i", 0.0086, 0.1943, 0.7276], ["C", "2i", -0.0145, 0.6286, 0.2498], ["C", "2i", 0.0942, 0.5725, 0.3369], ["C", "2i", 0.1127, 0.9267, 0.3822], ["C", "2i", 0.2118, 0.6949, 0.4486], ["C", "2i", 0.2226, 0.8721, 0.4694], ["C", "2i", 0.2925, 0.4773, 0.5351], ["C", "2i", 0.3582, 0.6887, 0.0823], ["C", "2i", 0.3965, 0.476, 0.6642], ["C", "2i", 0.434, 0.0128, 0.207], ["C", "2i", 0.5114, 0.1525, 0.8839], ["P", "2i", 0.1583, 0.1317, 0.8412], ["O", "2i", 0.3186, 0.6526, 0.5404], ["O", "2i", 0.3419, 0.1818, 0.8127], ["S", "2i", 0.1062, 0.8813, 0.8179], ["S", "2i", 0.1421, 0.2564, 0.0323]], "relaxed_in": "r²SCAN+rVV10", "starting_structure": "a measured one from the Crystallography Open Database"}, "values": {"mean_charges_e": {"Ni": 0.59, "H": 0.04, "C": 0.05, "P": 2.62, "O": -1.25, "S": -0.81}, "charges_of_unlike_sites_e": {"H1": 0.07, "H2": 0.07, "H3": 0.07, "H4": 0.03, "H5": 0.04, "H6": 0.08, "H7": 0.03, "H8": 0.02, "H9": 0.04, "H10": 0.03, "H11": 0.04, "H12": 0.01, "H13": 0.01, "H14": 0.04, "H15": 0.04, "H16": 0.02, "C1": -0.7, "C2": -0.02, "C3": -0.03, "C4": -0.02, "C5": 0.54, "C6": -0.01, "C7": 0.45, "C8": -0.02, "C9": -0.01, "C10": -0.03, "C11": 0.41, "O1": -1.16, "O2": -1.35}, "mean_basin_volumes_Å3": {"Ni": 13.1, "H": 6.7, "C": 10.0, "P": 6.7, "O": 13.9, "S": 30.4}}, "ground_state": {"method": "r²SCAN+rVV10", "program": "our DFT code", "energy_above_hull_meV_per_atom": 132, "magnetic_order": "none"}, "notes_on_the_results": {"notes": ["The remaining notes are on the crystal's structure and ground state.", "Its volume ends 7% smaller than in the measured structure from which it began. The calculation leaves out thermal and zero-point expansion.", "In our tests on crystals of molecules, so narrow a gap in r²SCAN+rVV10 was typically 40 to 50% narrower than HSE06's."]}, "run_times": {"this_property": ["Our DFT code, r²SCAN+rVV10 single point with Bader charges (65 atoms, 72 k-points): 50 s on 16 vCPUs (AMD EPYC)."]}}